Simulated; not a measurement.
{"formula": "Na6Au2O", "space_group": "Fm-3m", "property": "relaxed structure and formation energy", "method": {"name": "r²SCAN", "program": "our DFT code", "known_error": "On alloys and other crystals with few anions or none in our tests, it missed measured formation enthalpies by 0.05 eV per atom and volumes by 1.5% on average. Its competing phases and elements may have used any of our builds. Put on one zero, their energies agreed within 0.13 meV per atom in nine of ten, but about one magnetic run in fifty ended in another state."}, "notes": ["A learned potential took the relaxation's first steps, and DFT finished it. No distortion of lower symmetry was looked for, except any that an order of spins or orbitals brings, so the crystal may be unstable against one.", "The values with spin–orbit coupling rest on a further run, with no atom moved. All the others leave it out. In our tests on six compounds, our DFT code and VASP differed by 0.01 eV per atom on average in the coupling's effect on the formation energy.", "The hull is built from a list of measured and predicted phases of these elements, in the same method. Most of those were relaxed by a learned potential and then loosely by DFT, which in a few left the potential's cell as it was.", "In our tests the cohesive energies of 22 transition metals missed by 0.4 eV per atom on average, and a compound carries its elements' errors in proportion.", "The states at the Fermi level are averaged over about 0.1 eV.", "The formation energy is relative to bcc Na, fcc Au and O₂ molecules.", "Our list of phases has no other structure of this formula, so none was compared."], "values": {"formation_energy_eV_per_atom": -0.577, "energy_above_hull_meV_per_atom": 64, "cohesive_energy_eV_per_atom": 2.37, "band_gap_eV": 0.0, "states_at_fermi_level_per_eV_per_atom": 0.24, "unenhanced_sommerfeld_coefficient_mJ_per_K2_per_mol_of_atoms": 0.57, "density_g_per_cm3": 4.53, "volume_Å3_per_atom": 22.31, "magnetic_order": "none", "formation_energy_with_spin_orbit_eV_per_atom": -0.557, "band_gap_with_spin_orbit_eV": 0.0, "states_at_fermi_level_with_spin_orbit_per_eV_per_atom": 0.29, "dimensions_of_bonding": 3, "is_polar": false, "nearest_neighbours_Å": {"Na–O": 2.21, "Na–Au": 3.29}, "neighbours": {"Na": "1 O at 2.21 Å, 4 Na at 3.12 Å and 4 Au at 3.29 Å", "Au": "12 Na at 3.29 Å [cuboctahedron]", "O": "6 Na at 2.21 Å [ONa₆ octahedron]"}, "lowest_mixture_of_other_formulas": [{"formula": "Na2Au", "space_group": "I4/mcm", "share_of_atoms": 0.667, "formation_energy_eV_per_atom": -0.284, "structure_is_from": "the Materials Project"}, {"formula": "Na2O", "space_group": "Fm-3m", "share_of_atoms": 0.333, "formation_energy_eV_per_atom": -1.356, "structure_is_from": "the Materials Project"}], "energy_above_that_mixture_meV_per_atom": 64}, "structure": {"cell": {"a": 9.295}, "sites": [["Na", "24e", 0.2376, 0, 0], ["Au", "8c", 0.25, 0.25, 0.25], ["O", "4a", 0, 0, 0]], "relaxed_in": "r²SCAN", "before_relaxation": {"source": "a calculated one from the Alexandria database", "space_group": "Fm-3m", "cell": {"a": 9.421}, "sites": [["Na", "24e", 0.2379, 0, 0], ["Au", "8c", 0.25, 0.25, 0.25], ["O", "4a", 0, 0, 0]]}}, "notes_on_the_results": {"notes": ["The relaxed crystal is itself among the listed phases, one from Alexandria.", "No moments survive from a start with parallel spins.", "Its electrons could fill whole bands, but these overlap the next by at least 1.21 eV."]}, "run_times": {"relaxation_and_ground_state": ["The learned potential PET-MAD, first guess at the structure, which DFT may not use (9 atoms): 12 s on 4 vCPUs (AMD EPYC).", "Our DFT code, r²SCAN single point, 4 runs (9 atoms): from 6 s (6×6×6 k-mesh, light settings) to 15 s (6×6×6 k-mesh, spin-polarised, light settings) on 4 vCPUs (Intel Xeon), summing to 46 s.", "Our DFT code, r²SCAN relaxation (9 atoms, 6×6×6 k-mesh, 5 steps): 21 s on 4 vCPUs (Intel Xeon).", "Our DFT code, r²SCAN single point with band energies (9 atoms, 6×6×6 k-mesh, bands at 45 k-points): 18 s on 4 vCPUs (Intel Xeon).", "Our DFT code, r²SCAN single point with density of states (9 atoms, 5×5×5 k-mesh, 10×10×10 k-mesh for the density of states): 17 s on 4 vCPUs (Intel Xeon).", "Our DFT code, r²SCAN+SOC single point with density of states (9 atoms, 5×5×5 k-mesh, 10×10×10 k-mesh for the density of states): 12 s on 16 vCPUs (Intel Xeon).", "Together these used 11 vCPU-minutes."]}}